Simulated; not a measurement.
{"material": "amorphous SiO₂/largely crystalline HfO₂ with an oxide layer of 75% Sm and 25% Rb", "family": "dipole layers between amorphous silica and largely crystalline hafnia", "design": {"dopant": "Rb", "codopant": "Sm", "share": 75}, "added_cations_1e14_per_cm2": {"Rb": 1.81, "Sm": 5.44}, "method": "Learned potentials made this structure. NEP89 quenched the two films, and PET-MAD relaxed them, and then, with every mass set to 25 u, melted the middle of the stack at 5000 K, held it at 3200 K for 4.5 ps, cooled it to 1400 K in 9 ps and then to 100 K, and relaxed it. r²SCAN in our DFT code at 500 eV (PAW, Γ point, dipole correction) then relaxed it for up to 12 steps, towards 0.12 eV/Å. Atoms tagged 0 stayed where the potentials put them, and those tagged 2 moved as one body. The undoped stacks' and crystalline oxides' values were calculated beforehand in our DFT code, with the same PAW files. A threshold shift is the vacuum step of a blank, which is the same stack with a layer of HfO₂, less this stack's. The learned potential is poor for open 4f shells, so it melted Y in place of Sm, and only the DFT relaxation tells the two apart. There Sm is trivalent, with its 4f electrons held in the core, so their levels are left out of the gap.", "check_against_measurements": "This method missed its check: for six elements, differences between mean shifts were 0.32 V off, where 0.25 was allowed and predicting no change gives 0.44. That supports a large change's direction, and not its size. The other quantities are unchecked. No measured shift was compared for Rb. No measured shift was compared for Sm.", "limits": "There is no silicon channel, gate metal or fixed charge, and the layer was put at the interface by hand. The potentials have no explicit long-range electrostatics. PET-MAD's energies favour large dipoles more than r²SCAN's do, so it probably exaggerates differences between layers. The slab's free faces can set its gap. The melt's height is fixed by an assumed volume for each oxide, which the added thickness mostly repeats.", "note": "This is one small glass. Its step scatters from glass to glass by 0.6 to 1.2 V, depending on the layer, so only the mean of many is a prediction. A state's shares are as our DFT code divides it among the atoms, and another division would give other shares.", "caution": "Some of these results are doubtful; see the notes after them.", "zero_of_the_shifts": "The blank only adds HfO₂ to HfO₂, which should shift nothing, yet its vacuum step lies 0.26 ± 0.05 V from that of the stack with no layer, for an unknown cause. So the zero of these shifts is unsure by about that much, and those from the blank were mostly more negative than the measured ones.", "threshold_shift_of_all_cells_V": {"mean": -0.799, "standard_error": 0.088, "cells": 126, "mean_from_the_stack_with_no_layer": -0.53}, "r2SCAN": {"vacuum_step_hafnia_less_silica_eV": -3.077, "slab_gap_eV": 3.275, "highest_filled_state_shares": {"Si": 0.04, "O": 0.95, "Hf": 0.0, "Sm": 0.01, "Rb": 0.0}, "lowest_empty_state_shares": {"Si": 0.0, "O": 0.39, "Hf": 0.61, "Sm": 0.0, "Rb": 0.0}, "threshold_shift_V": 1.451, "largest_force_left_eV_per_angstrom": 0.097, "dopants": {"Rb": {"effective_coordination_number": 5.35, "oxygen_bond_angstrom": 2.951, "share_of_its_oxygens_on_Si": 0.91, "share_of_its_oxygens_on_Hf": 0.09}, "Sm": {"effective_coordination_number": 4.89, "oxygen_bond_angstrom": 2.288, "share_of_its_oxygens_on_Si": 0.56, "share_of_its_oxygens_on_Hf": 0.52}}, "Si_O_Si_bridges": 41, "oxygens_on_one_Si": 14, "O_O_bonds": 0}, "structure_from_the_learned_potentials": {"cell_angstrom": [10.5, 10.5, 29.0], "elements": "Si Si O O Si O O Si O Si Si Si O O O O Si Si O O O O Si O O O O O Si O Si O O O O O Si O Si O Si O O O O O O O O O Si O Si Si Si Si O Si O O O O O Si Si O O O O O O Si O O O O O O Hf O O O O O Hf O O Hf O Hf O O Hf O O O Hf Hf O Hf Hf O O Hf O O O O Hf Hf O Hf Hf Hf O O O O Hf O O O O O O O Hf O Hf Hf O O Hf O O O O Hf Hf Hf O Hf O O O Sm Sm O O Rb O Sm Sm Sm O O O O Sm Rb O O", "tags": "100111101110010111010010101001011010100111000111111010001110000100111010112212212112222221111121121222211212222121211112221111112122212121211122111111111111111111", "positions_angstrom": [[6.431, 8.124, 15.183], [10.06, 7.42, 6.104], [2.42, 7.739, 7.242], [3.799, 8.079, 9.515], [1.375, 10.298, 13.712], [0.589, 3.526, 9.215], [6.128, 5.585, 9.772], [6.4, 3.985, 6.65], [5.963, 10.487, 10.7], [2.403, 1.826, 11.763], [8.365, 2.319, 11.105], [7.18, 6.887, 5.798], [9.618, 8.591, 7.156], [3.854, 1.704, 12.35], [2.889, 2.609, 8.166], [0.805, 9.538, 9.84], [0.48, 3.735, 10.814], [7.489, 4.828, 9.366], [6.654, 5.325, 5.708], [0.026, 5.214, 11.287], [2.307, 5.9, 5.446], [6.117, 7.909, 5.067], [4.976, 5.044, 10.804], [0.992, 3.598, 6.64], [4.06, 4.136, 9.832], [8.722, 7.001, 5.238], [9.821, 7.781, 11.045], [6.251, 1.048, 8.214], [8.091, 9.01, 7.52], [8.023, 8.376, 15.424], [3.432, 8.661, 8.092], [2.221, 1.083, 10.325], [1.341, 1.183, 12.858], [0.709, 1.144, 8.088], [8.249, 6.188, 12.259], [4.889, 4.062, 7.22], [9.275, 6.26, 11.037], [2.571, 5.163, 7.921], [4.986, 8.916, 5.692], [1.85, 7.386, 11.038], [1.634, 0.216, 9.094], [0.87, 9.178, 12.611], [0.806, 8.001, 5.2], [0.138, 6.085, 6.865], [6.625, 2.439, 6.069], [6.244, 2.892, 14.511], [7.699, 3.644, 10.471], [5.895, 6.681, 14.664], [9.906, 2.66, 11.403], [8.7, 5.88, 9.567], [3.448, 7.684, 11.037], [2.778, 10.134, 8.085], [0.73, 8.538, 11.113], [1.266, 2.675, 7.975], [3.678, 4.028, 8.286], [6.469, 0.862, 6.589], [4.183, 6.311, 11.401], [7.779, 2.468, 14.036], [7.736, 1.788, 12.556], [7.447, 4.266, 7.849], [7.717, 10.283, 6.533], [4.834, 8.659, 7.298], [3.55, 8.438, 5.005], [6.948, 0.273, 9.51], [1.484, 5.181, 6.695], [7.299, 7.582, 7.283], [1.852, 3.366, 11.599], [7.728, 9.432, 9.009], [8.215, 1.168, 10.025], [5.354, 0.035, 5.664], [3.794, 8.846, 12.043], [2.321, 7.546, 5.627], [2.784, 10.035, 18.125], [7.876, 4.36, 20.285], [3.675, 4.431, 23.944], [6.121, 7.925, 23.991], [7.824, 0.945, 20.273], [6.44, 6.174, 22.179], [7.557, 0.926, 22.459], [2.846, 6.01, 18.303], [3.72, 6.17, 21.983], [10.324, 0.957, 20.02], [2.852, 7.935, 20.196], [8.974, 9.673, 21.982], [7.558, 4.425, 22.465], [8.928, 7.926, 23.94], [3.674, 0.926, 23.934], [2.309, 7.923, 22.461], [6.116, 0.921, 23.984], [1.439, 4.38, 18.175], [5.536, 2.618, 18.573], [7.947, 6.143, 18.313], [9.29, 9.653, 19.814], [0.074, 9.903, 17.943], [8.922, 0.928, 23.936], [5.478, 9.293, 19.103], [1.28, 1.019, 18.602], [10.222, 6.173, 23.568], [10.403, 7.979, 19.864], [2.309, 4.425, 22.465], [4.974, 9.671, 23.563], [6.439, 2.676, 22.177], [1.194, 9.674, 22.181], [6.51, 4.563, 18.774], [2.677, 2.579, 18.336], [6.12, 4.42, 23.995], [2.201, 4.612, 16.344], [8.968, 2.679, 21.983], [4.971, 6.172, 23.571], [2.306, 0.925, 22.464], [3.719, 2.681, 21.984], [9.425, 6.148, 19.732], [7.56, 7.923, 22.465], [3.94, 2.695, 19.892], [1.19, 6.173, 22.174], [2.451, 0.92, 20.333], [5.727, 8.119, 16.701], [7.826, 8.001, 20.258], [9.218, 2.726, 19.691], [8.926, 4.431, 23.941], [3.722, 9.671, 21.978], [1.189, 2.674, 22.174], [4.955, 0.92, 20.275], [5.087, 4.404, 20.213], [2.554, 4.396, 20.266], [0.222, 6.091, 18.071], [6.473, 2.543, 16.489], [7.928, 9.727, 18.204], [10.221, 9.673, 23.57], [3.85, 6.021, 19.979], [0.871, 7.921, 23.991], [0.865, 0.925, 23.992], [4.971, 2.674, 23.57], [5.448, 6.446, 18.825], [0.869, 4.421, 23.991], [10.383, 4.36, 19.883], [3.678, 7.924, 23.933], [3.733, 9.791, 19.922], [10.22, 2.674, 23.568], [6.838, 7.882, 18.416], [0.146, 2.612, 18.027], [6.378, 0.688, 18.89], [6.445, 9.672, 22.171], [8.968, 6.176, 21.982], [5.692, 9.394, 14.488], [4.016, 9.654, 16.078], [3.97, 5.95, 16.372], [5.747, 0.732, 16.888], [8.139, 1.532, 15.354], [10.29, 6.993, 14.161], [2.843, 10.192, 14.394], [6.831, 5.142, 13.427], [4.993, 10.447, 12.564], [9.066, 10.171, 16.136], [5.799, 4.455, 16.822], [8.569, 3.856, 14.047], [5.546, 4.281, 12.064], [7.876, 2.754, 18.049], [1.507, 7.908, 18.118], [0.731, 3.267, 14.466], [2.85, 7.811, 16.329], [0.249, 10.258, 14.885]]}, "structure_after_r2SCAN": {"cell_angstrom": [10.5, 10.5, 29.0], "elements": "Si Si O O Si O O Si O Si Si Si O O O O Si Si O O O O Si O O O O O Si O Si O O O O O Si O Si O Si O O O O O O O O O Si O Si Si Si Si O Si O O O O O Si Si O O O O O O Si O O O O O O Hf O O O O O Hf O O Hf O Hf O O Hf O O O Hf Hf O Hf Hf O O Hf O O O O Hf Hf O Hf Hf Hf O O O O Hf O O O O O O O Hf O Hf Hf O O Hf O O O O Hf Hf Hf O Hf O O O Sm Sm O O Rb O Sm Sm Sm O O O O Sm Rb O O", "tags": "100111101110010111010010101001011010100111000111111010001110000100111010112212212112222221111121121222211212222121211112221111112122212121211122111111111111111111", "positions_angstrom": [[6.399, 8.217, 15.259], [10.06, 7.42, 6.104], [2.42, 7.739, 7.242], [3.789, 8.094, 9.53], [1.352, 10.349, 13.682], [0.571, 3.525, 9.211], [6.105, 5.597, 9.766], [6.4, 3.985, 6.65], [5.944, 10.482, 10.652], [2.373, 1.892, 11.74], [8.336, 2.38, 11.123], [7.18, 6.887, 5.798], [9.618, 8.591, 7.156], [3.812, 1.832, 12.36], [2.889, 2.609, 8.166], [0.859, 9.567, 9.866], [0.443, 3.772, 10.796], [7.476, 4.868, 9.343], [6.654, 5.325, 5.708], [-0.012, 5.26, 11.238], [2.307, 5.9, 5.446], [6.117, 7.909, 5.067], [4.955, 5.042, 10.788], [0.992, 3.598, 6.64], [4.025, 4.144, 9.838], [8.722, 7.001, 5.238], [9.848, 7.833, 10.986], [6.251, 1.048, 8.214], [8.091, 9.01, 7.52], [8.007, 8.345, 15.482], [3.432, 8.661, 8.092], [2.231, 1.138, 10.312], [1.302, 1.216, 12.81], [0.709, 1.144, 8.088], [8.23, 6.313, 12.17], [4.889, 4.062, 7.22], [9.268, 6.33, 10.956], [2.571, 5.163, 7.921], [4.986, 8.916, 5.692], [1.878, 7.4, 11.099], [1.656, 0.242, 9.089], [0.856, 9.192, 12.631], [0.806, 8.001, 5.2], [0.138, 6.085, 6.865], [6.625, 2.439, 6.069], [6.224, 3.055, 14.571], [7.706, 3.711, 10.476], [5.743, 6.841, 14.701], [9.879, 2.709, 11.43], [8.676, 5.938, 9.503], [3.478, 7.706, 11.059], [2.778, 10.134, 8.085], [0.765, 8.561, 11.119], [1.266, 2.675, 7.975], [3.678, 4.028, 8.286], [6.469, 0.862, 6.589], [4.22, 6.328, 11.437], [7.746, 2.641, 14.058], [7.69, 1.909, 12.6], [7.447, 4.266, 7.849], [7.717, 10.283, 6.533], [4.834, 8.659, 7.298], [3.55, 8.438, 5.005], [6.96, 0.285, 9.496], [1.484, 5.181, 6.695], [7.299, 7.582, 7.283], [1.81, 3.429, 11.6], [7.769, 9.458, 9.014], [8.185, 1.202, 10.076], [5.354, 0.035, 5.664], [3.827, 8.847, 12.092], [2.321, 7.546, 5.627], [2.716, 10.241, 18.22], [7.803, 4.537, 20.384], [3.616, 4.608, 24.028], [6.061, 8.102, 24.076], [7.756, 1.13, 20.359], [6.381, 6.35, 22.264], [7.498, 1.102, 22.544], [2.815, 6.09, 18.328], [3.66, 6.347, 22.067], [10.264, 1.128, 20.134], [2.792, 8.1, 20.265], [8.914, 9.85, 22.067], [7.498, 4.601, 22.55], [8.868, 8.102, 24.024], [3.615, 1.103, 24.019], [2.249, 8.099, 22.545], [6.056, 1.097, 24.068], [1.341, 4.538, 18.194], [5.474, 2.787, 18.649], [7.884, 6.318, 18.408], [9.219, 9.826, 19.899], [-0.004, 10.086, 18.048], [8.862, 1.104, 24.02], [5.387, 9.481, 19.137], [1.201, 1.199, 18.703], [10.162, 6.35, 23.653], [10.308, 8.142, 19.975], [2.249, 4.601, 22.55], [4.914, 9.848, 23.647], [6.38, 2.852, 22.261], [1.134, 9.85, 22.266], [6.44, 4.753, 18.867], [2.607, 2.758, 18.409], [6.06, 4.597, 24.079], [1.992, 4.743, 16.349], [8.908, 2.855, 22.067], [4.912, 6.348, 23.655], [2.246, 1.102, 22.548], [3.659, 2.858, 22.069], [9.349, 6.306, 19.828], [7.501, 8.1, 22.549], [3.874, 2.87, 19.964], [1.13, 6.349, 22.258], [2.386, 1.099, 20.425], [5.709, 8.226, 16.778], [7.742, 8.189, 20.367], [9.159, 2.903, 19.786], [8.866, 4.608, 24.025], [3.662, 9.848, 22.063], [1.129, 2.85, 22.258], [4.887, 1.093, 20.346], [5.003, 4.569, 20.284], [2.483, 4.562, 20.381], [0.124, 6.228, 18.169], [6.49, 2.748, 16.556], [7.861, 9.884, 18.306], [10.161, 9.849, 23.654], [3.754, 6.179, 20.046], [0.811, 8.098, 24.075], [0.805, 1.102, 24.077], [4.911, 2.85, 23.654], [5.41, 6.647, 19.016], [0.809, 4.598, 24.075], [10.312, 4.527, 19.995], [3.618, 8.101, 24.018], [3.671, 9.97, 19.998], [10.16, 2.851, 23.652], [6.771, 8.047, 18.514], [0.061, 2.776, 18.129], [6.32, 0.867, 18.968], [6.385, 9.849, 22.256], [8.908, 6.352, 22.067], [5.777, 9.555, 14.595], [4.001, 9.869, 16.138], [3.879, 6.053, 16.263], [5.794, 0.929, 16.952], [8.152, 1.753, 15.395], [10.244, 6.956, 14.094], [2.823, 10.277, 14.357], [6.75, 5.323, 13.373], [5.03, 10.555, 12.573], [8.986, 10.278, 16.134], [5.774, 4.638, 16.91], [8.549, 4.019, 14.031], [5.509, 4.243, 12.037], [7.839, 2.972, 18.143], [1.435, 8.079, 18.155], [0.672, 3.286, 14.418], [2.81, 7.982, 16.367], [0.237, 10.34, 14.874]]}, "notes_on_the_results": {"known_limit": "Where our DFT code holds a lanthanide's 4f shell in the core, it uses pslibrary's PAW files with an added f projector. That projector was set by agreement with VASP, so a repeat in VASP isn't wholly independent. "}, "run_times": ["melt and quench of 2 cells with the learned potential PET-MAD, 64 runs (162 atoms): 2,104 to 6,999 s each on 4 vCPUs (AMD EPYC, Intel Xeon).", "r²SCAN relaxation in our DFT code, 127 runs (162 atoms): 196 to 1,359 s each on 16 vCPUs (AMD EPYC, Intel Xeon).", "HSE06 single point in our DFT code, 4 runs (162 atoms): 490 to 1,117 s each on 16 vCPUs (AMD EPYC, Intel Xeon)."]}